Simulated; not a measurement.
{"formula": "Mo3RuBe8", "space_group": "P3m1", "property": "electric field gradients and quadrupole couplings", "method": {"name": "r²SCAN", "program": "dft", "known_error": "In our tests on 74 crystals, 83 quadrupole couplings of various elements lay typically 10% from the measured ones, and within 25% four times in five, though small ones can be far off."}, "notes": ["The gradients are for atoms at rest. Vzz is the tensor's principal value of largest size. A coupling is the size of eQVzz/h, for the isotope's tabulated quadrupole moment Q (Stone, IAEA, INDC(NDS)-0833, 2021). A site's number counts its element's sites in the structure's order."], "caution": "Some of these results are doubtful; see the notes after them.", "values": {"sites": {"Mo1": {"Vzz_1e21_V_per_m2": -4.09, "asymmetry": 0.0, "isotope": "95Mo", "quadrupole_coupling_size_MHz": 2.18, "highest_NQR_line_MHz": 0.653}, "Mo2": {"Vzz_1e21_V_per_m2": -1.54, "asymmetry": 0.0, "isotope": "95Mo", "quadrupole_coupling_size_MHz": 0.818, "highest_NQR_line_MHz": 0.245}, "Mo3": {"Vzz_1e21_V_per_m2": 1.6, "asymmetry": 0.0, "isotope": "95Mo", "quadrupole_coupling_size_MHz": 0.853, "highest_NQR_line_MHz": 0.256}, "Ru": {"Vzz_1e21_V_per_m2": -1.44, "asymmetry": 0.0, "isotope": "101Ru", "quadrupole_coupling_size_MHz": 16.0, "highest_NQR_line_MHz": 4.81}, "Be1": {"Vzz_1e21_V_per_m2": 0.24, "asymmetry": 0.0, "Vzz_axis": "along c", "isotope": "9Be", "quadrupole_coupling_size_MHz": 0.307, "highest_NQR_line_MHz": 0.153}, "Be2": {"Vzz_1e21_V_per_m2": 0.07, "asymmetry": 0.0, "Vzz_axis": "along c", "isotope": "9Be", "quadrupole_coupling_size_MHz": 0.087, "highest_NQR_line_MHz": 0.044}, "Be3": {"Vzz_1e21_V_per_m2": 0.16, "asymmetry": 0.34, "Vzz_axis": "at 42° to its shortest bond (to Be)", "isotope": "9Be", "quadrupole_coupling_size_MHz": 0.198, "highest_NQR_line_MHz": 0.101}, "Be4": {"Vzz_1e21_V_per_m2": 0.07, "asymmetry": 0.21, "Vzz_axis": "at right angles to c", "isotope": "9Be", "quadrupole_coupling_size_MHz": 0.084, "highest_NQR_line_MHz": 0.042}}}, "structure": {"cell": {"a": 4.403, "c": 7.206}, "sites": [["Mo", "1a", 0, 0, 0], ["Mo", "1a", 0, 0, 0.3743], ["Mo", "1b", "1/3", "2/3", 0.5016], ["Ru", "1b", "1/3", "2/3", 0.8736], ["Be", "1c", "2/3", "1/3", 0.4431], ["Be", "1c", "2/3", "1/3", 0.9392], ["Be", "3d", 0.4975, 0.5025, 0.1861], ["Be", "3d", 0.8362, 0.1638, 0.6913]], "relaxed_in": "r²SCAN", "starting_structure": "a guess, made by putting other elements into another crystal's structure, and relaxing or resizing it with learned potentials"}, "ground_state": {"method": "r²SCAN", "program": "dft", "energy_above_hull_meV_per_atom": 5, "magnetic_order": "none"}, "notes_on_the_results": {"notes": ["At Mo1, Mo2, Mo3 and Ru, a coarser mesh of k-points may change the gradient by up to a quarter, or by 0.04 × 10²¹ V/m² where it is small."]}, "run_times": {"this_property": ["r²SCAN single point with electric field gradients (12 atoms, 1,944 k-points): 6 s on 16 vCPUs (AMD EPYC).", "r²SCAN single point with electric field gradients (12 atoms, 847 k-points): 12 s on 4 vCPUs (AMD EPYC).", "Together these used 2.4 vCPU-minutes."]}}